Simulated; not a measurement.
{"series": "Ions by the loss of NMe2 from Ti(NMe2)3X, in the gas", "what_changes": "the ligand X", "about": "These values are gathered from the members' own records, and the series may have further members that aren't given here. A pair of members is compared in the methods that have both. The methods disagree on it if two put it in opposite orders, each by more than any stated margin, and it's otherwise too close to tell if one is within that margin. Signs are counted likewise. A percentage is null where the mean size is within the margin. Agreement between methods doesn't show that they're right.", "quantities": [{"quantity": "the threshold at 0 K of dissociative attachment, with the electron on what is lost, in eV", "methods_and_checks": ["A threshold is the least energy that an electron has to bring for the parts at rest, with no barrier or resonance calculated, and a negative one means that the step gives out energy. Single points in PySCF, in a triple-zeta basis with diffuse functions (quadruple zeta for CCSD(T)), on ωB97X-D3(BJ) structures, with a shared spin–orbit shift and, unless the value is vertical, zero-point energy. A member may never have been made. Each ion has the lowest form that any start reached. Other isomers weren't searched for, and may lie lower. Thresholds of attachment aren't checked against measurements."], "members": [{"member": "e⁻ + TiCp(NMe2)3 → TiCp(NMe2)2 + NMe2⁻ (X = Cp)", "ωB97M-V": 2.14, "PBE0-D3(BJ)": 2.22, "r²SCAN-D4": 2.36, "B2GP-PLYP-D3(BJ)": 2.62}, {"member": "e⁻ + Ti(vinyl)(NMe2)3 → Ti(vinyl)(NMe2)2 + NMe2⁻ (X = vinyl, vinyl)", "note": "Ti(vinyl)(NMe2)2 has 1 further Ti–C contact at a bonding distance (2.43 Å) and 1 further Ti–H contact at a bonding distance (2.17 Å).", "ωB97M-V": 2.83, "PBE0-D3(BJ)": 2.9, "r²SCAN-D4": 2.95, "B2GP-PLYP-D3(BJ)": 3.24}, {"member": "e⁻ + Ti(SiH3)(NMe2)3 → Ti(SiH3)(NMe2)2 + NMe2⁻ (X = SiH3, silyl)", "ωB97M-V": 3.0, "PBE0-D3(BJ)": 3.06, "r²SCAN-D4": 3.16, "B2GP-PLYP-D3(BJ)": 3.42}, {"member": "e⁻ + Ti(GeH3)(NMe2)3 → Ti(GeH3)(NMe2)2 + NMe2⁻ (X = GeH3, germyl)", "ωB97M-V": 2.98, "PBE0-D3(BJ)": 3.05, "r²SCAN-D4": 3.16, "B2GP-PLYP-D3(BJ)": 3.44}, {"member": "e⁻ + Ti(NCO)(NMe2)3 → Ti(NCO)(NMe2)2 + NMe2⁻ (X = NCO, isocyanato)", "ωB97M-V": 2.77, "PBE0-D3(BJ)": 2.86, "r²SCAN-D4": 2.98, "B2GP-PLYP-D3(BJ)": 3.19}, {"member": "e⁻ + Ti(NHMe)(NMe2)3 → Ti(NHMe)(NMe2)2 + NMe2⁻ (X = NHMe, methylamido)", "ωB97M-V": 2.75, "PBE0-D3(BJ)": 2.82, "r²SCAN-D4": 2.9, "B2GP-PLYP-D3(BJ)": 3.13}, {"member": "e⁻ + Ti(NMe2)4 → Ti(NMe2)3 + NMe2⁻ (X = NMe2, dimethylamido)", "ωB97M-V": 2.79, "PBE0-D3(BJ)": 2.86, "r²SCAN-D4": 2.93, "B2GP-PLYP-D3(BJ)": 3.17}, {"member": "e⁻ + Ti(NMe2)3(OSiH3) → Ti(NMe2)2(OSiH3) + NMe2⁻ (X = OSiH3, siloxo)", "ωB97M-V": 2.73, "PBE0-D3(BJ)": 2.81, "r²SCAN-D4": 2.92, "B2GP-PLYP-D3(BJ)": 3.11}, {"member": "e⁻ + Ti(NMe2)3(SMe) → Ti(NMe2)2(SMe) + NMe2⁻ (X = SMe, methanethiolato)", "ωB97M-V": 2.8, "PBE0-D3(BJ)": 2.88, "r²SCAN-D4": 2.97, "B2GP-PLYP-D3(BJ)": 3.24}, {"member": "e⁻ + Ti(NMe2)3(O2CH) → Ti(NMe2)2(O2CH) + NMe2⁻ (X = O2CH, formato)", "ωB97M-V": 2.29, "PBE0-D3(BJ)": 2.39, "r²SCAN-D4": 2.63, "B2GP-PLYP-D3(BJ)": 2.76}], "agreement": {"margin": 0.05, "all methods": {"on_each_member's_sign": {"agree": 10, "disagree": 0}, "on_each_pair's_order": {"agree": 29, "disagree": 0, "too_close_to_tell": 16}}, "PBE0-D3(BJ) against ωB97M-V": {"on_each_member's_sign": {"agree": 10, "disagree": 0}, "on_each_pair's_order": {"agree": 32, "disagree": 0, "too_close_to_tell": 13}, "mean_difference": 0.077, "mean_absolute_difference_as_percent_of_the_mean_size": 2.8, "mean_absolute_difference_in_changes_between_members_as_percent_of_their_mean_size": 4.5}, "r²SCAN-D4 against ωB97M-V": {"on_each_member's_sign": {"agree": 10, "disagree": 0}, "on_each_pair's_order": {"agree": 29, "disagree": 0, "too_close_to_tell": 16}, "mean_difference": 0.188, "mean_absolute_difference_as_percent_of_the_mean_size": 6.9, "mean_absolute_difference_in_changes_between_members_as_percent_of_their_mean_size": 22.2}, "B2GP-PLYP-D3(BJ) against ωB97M-V": {"on_each_member's_sign": {"agree": 10, "disagree": 0}, "on_each_pair's_order": {"agree": 33, "disagree": 0, "too_close_to_tell": 12}, "mean_difference": 0.424, "mean_absolute_difference_as_percent_of_the_mean_size": 15.7, "mean_absolute_difference_in_changes_between_members_as_percent_of_their_mean_size": 15.3}}}, {"quantity": "the threshold at 0 K of dissociative ionisation, in eV", "methods_and_checks": ["A threshold is the least energy that an electron has to bring for the parts at rest, with no barrier or resonance calculated, and a negative one means that the step gives out energy. Single points in PySCF, in a triple-zeta basis with diffuse functions (quadruple zeta for CCSD(T)), on ωB97X-D3(BJ) structures, with a shared spin–orbit shift and, unless the value is vertical, zero-point energy. A member may never have been made. Each ion has the lowest form that any start reached. Other isomers weren't searched for, and may lie lower. The check that follows covers only the members that are marked as within it. On 16 measured thresholds of dissociative ionisation (of halomethanes, three hydrides and three carbonyls), ωB97M-V is off by a mean of 0.25 eV (2.1%), which passes the limit of 3% that was set beforehand, as do its trends."], "members": [{"member": "e⁻ + Ti(vinyl)(NMe2)3 → Ti(vinyl)(NMe2)2⁺ + NMe2 + 2 e⁻ (X = vinyl, vinyl)", "ωB97M-V": 9.19, "PBE0-D3(BJ)": 9.04, "r²SCAN-D4": 8.95, "B2GP-PLYP-D3(BJ)": 9.18}, {"member": "e⁻ + Ti(SiH3)(NMe2)3 → Ti(SiH3)(NMe2)2⁺ (rearranged) + NMe2 + 2 e⁻ (X = SiH3, silyl)", "note": "Ti(SiH3)(NMe2)2⁺ has 1 new Si–N contact at a bonding distance (1.80 Å). So this value isn't comparable with an intact ion's. The methods disagree on the spin of Ti(SiH3)(NMe2)2⁺: the singlet is lower in r²SCAN-D4 and B2GP-PLYP-D3(BJ), by up to 0.03 eV. The relaxed Ti(SiH3)(NMe2)2⁺ is taken as the triplet in every method.", "ωB97M-V": 9.45, "PBE0-D3(BJ)": 9.56, "r²SCAN-D4": 9.77, "B2GP-PLYP-D3(BJ)": 9.96}, {"member": "e⁻ + Ti(GeH3)(NMe2)3 → Ti(GeH3)(NMe2)2⁺ + NMe2 + 2 e⁻ (X = GeH3, germyl)", "note": "The triplet of Ti(GeH3)(NMe2)2⁺ lies too close to its singlet to be sure of its spin.", "ωB97M-V": 9.92, "PBE0-D3(BJ)": 9.8, "r²SCAN-D4": 9.76, "B2GP-PLYP-D3(BJ)": 9.95}, {"member": "e⁻ + Ti(NCO)(NMe2)3 → Ti(NCO)(NMe2)2⁺ + NMe2 + 2 e⁻ (X = NCO, isocyanato)", "ωB97M-V": 9.8, "PBE0-D3(BJ)": 9.66, "r²SCAN-D4": 9.57, "B2GP-PLYP-D3(BJ)": 9.8}, {"member": "e⁻ + Ti(NHMe)(NMe2)3 → Ti(NHMe)(NMe2)2⁺ + NMe2 + 2 e⁻ (X = NHMe, methylamido)", "ωB97M-V": 9.05, "PBE0-D3(BJ)": 8.9, "r²SCAN-D4": 8.8, "B2GP-PLYP-D3(BJ)": 9.0}, {"member": "e⁻ + Ti(NMe2)4 → Ti(NMe2)3⁺ + NMe2 + 2 e⁻ (X = NMe2, dimethylamido)", "ωB97M-V": 9.01, "PBE0-D3(BJ)": 8.86, "r²SCAN-D4": 8.73, "B2GP-PLYP-D3(BJ)": 8.93}, {"member": "e⁻ + Ti(NMe2)3(OSiH3) → Ti(NMe2)2(OSiH3)⁺ + NMe2 + 2 e⁻ (X = OSiH3, siloxo)", "ωB97M-V": 9.42, "PBE0-D3(BJ)": 9.29, "r²SCAN-D4": 9.22, "B2GP-PLYP-D3(BJ)": 9.4}, {"member": "e⁻ + Ti(NMe2)3(SMe) → Ti(NMe2)2(SMe)⁺ (rearranged) + NMe2 + 2 e⁻ (X = SMe, methanethiolato)", "note": "Ti(NMe2)2(SMe)⁺ has 1 new Ti–C contact at a bonding distance (2.47 Å) and 1 new Ti–H contact at a bonding distance (2.03 Å). So this value isn't comparable with an intact ion's.", "ωB97M-V": 9.47, "PBE0-D3(BJ)": 9.34, "r²SCAN-D4": 9.25, "B2GP-PLYP-D3(BJ)": 9.44}, {"member": "e⁻ + Ti(NMe2)3(O2CH) → Ti(NMe2)2(O2CH)⁺ + NMe2 + 2 e⁻ (X = O2CH, formato)", "ωB97M-V": 8.88, "PBE0-D3(BJ)": 8.74, "r²SCAN-D4": 8.71, "B2GP-PLYP-D3(BJ)": 8.93}], "agreement": {"margin": 0.05, "all methods": {"on_each_member's_sign": {"agree": 9, "disagree": 0}, "on_each_pair's_order": {"agree": 29, "disagree": 1, "too_close_to_tell": 6}}, "PBE0-D3(BJ) against ωB97M-V": {"on_each_member's_sign": {"agree": 9, "disagree": 0}, "on_each_pair's_order": {"agree": 32, "disagree": 0, "too_close_to_tell": 4}, "mean_difference": -0.111, "mean_absolute_difference_as_percent_of_the_mean_size": 1.4, "mean_absolute_difference_in_changes_between_members_as_percent_of_their_mean_size": 15.5}, "r²SCAN-D4 against ωB97M-V": {"on_each_member's_sign": {"agree": 9, "disagree": 0}, "on_each_pair's_order": {"agree": 29, "disagree": 1, "too_close_to_tell": 6}, "mean_difference": -0.159, "mean_absolute_difference_as_percent_of_the_mean_size": 2.5, "mean_absolute_difference_in_changes_between_members_as_percent_of_their_mean_size": 37.2}, "B2GP-PLYP-D3(BJ) against ωB97M-V": {"on_each_member's_sign": {"agree": 9, "disagree": 0}, "on_each_pair's_order": {"agree": 29, "disagree": 1, "too_close_to_tell": 6}, "mean_difference": 0.0444, "mean_absolute_difference_as_percent_of_the_mean_size": 0.9, "mean_absolute_difference_in_changes_between_members_as_percent_of_their_mean_size": 36.7}}}, {"quantity": "the threshold at 0 K of dissociative attachment, with the electron on what remains, in eV", "methods_and_checks": ["A threshold is the least energy that an electron has to bring for the parts at rest, with no barrier or resonance calculated, and a negative one means that the step gives out energy. Single points in PySCF, in a triple-zeta basis with diffuse functions (quadruple zeta for CCSD(T)), on ωB97X-D3(BJ) structures, with a shared spin–orbit shift and, unless the value is vertical, zero-point energy. A member may never have been made. Each ion has the lowest form that any start reached. Other isomers weren't searched for, and may lie lower. Thresholds of attachment aren't checked against measurements."], "members": [{"member": "e⁻ + Ti(vinyl)(NMe2)3 → Ti(vinyl)(NMe2)2⁻ (rearranged) + NMe2 (X = vinyl, vinyl)", "note": "Ti(vinyl)(NMe2)2⁻ has 1 stretched or broken Ti–H bond (3.29 Å). So this value isn't comparable with an intact ion's.", "ωB97M-V": 3.01, "PBE0-D3(BJ)": 2.98, "r²SCAN-D4": 3.08, "B2GP-PLYP-D3(BJ)": 3.52}, {"member": "e⁻ + Ti(SiH3)(NMe2)3 → Ti(SiH3)(NMe2)2⁻ + NMe2 (X = SiH3, silyl)", "ωB97M-V": 2.58, "PBE0-D3(BJ)": 2.62, "r²SCAN-D4": 2.77, "B2GP-PLYP-D3(BJ)": 3.21}, {"member": "e⁻ + Ti(GeH3)(NMe2)3 → Ti(GeH3)(NMe2)2⁻ + NMe2 (X = GeH3, germyl)", "ωB97M-V": 2.51, "PBE0-D3(BJ)": 2.56, "r²SCAN-D4": 2.72, "B2GP-PLYP-D3(BJ)": 3.16}, {"member": "e⁻ + Ti(NCO)(NMe2)3 → Ti(NCO)(NMe2)2⁻ + NMe2 (X = NCO, isocyanato)", "ωB97M-V": 2.54, "PBE0-D3(BJ)": 2.6, "r²SCAN-D4": 2.83, "B2GP-PLYP-D3(BJ)": 3.1}, {"member": "e⁻ + Ti(NHMe)(NMe2)3 → Ti(NHMe)(NMe2)2⁻ + NMe2 (X = NHMe, methylamido)", "note": "The singlet of Ti(NHMe)(NMe2)2⁻ lies too close to its triplet to be sure of its spin.", "ωB97M-V": 3.26, "PBE0-D3(BJ)": 3.22, "r²SCAN-D4": 3.36, "B2GP-PLYP-D3(BJ)": 3.69}, {"member": "e⁻ + Ti(NMe2)4 → Ti(NMe2)3⁻ + NMe2 (X = NMe2, dimethylamido)", "note": "The singlet of Ti(NMe2)3⁻ lies too close to its triplet to be sure of its spin.", "ωB97M-V": 3.22, "PBE0-D3(BJ)": 3.18, "r²SCAN-D4": 3.32, "B2GP-PLYP-D3(BJ)": 3.68}, {"member": "e⁻ + Ti(NMe2)3(OSiH3) → Ti(NMe2)2(OSiH3)⁻ + NMe2 (X = OSiH3, siloxo)", "note": "The singlet of Ti(NMe2)2(OSiH3)⁻ lies too close to its triplet to be sure of its spin.", "ωB97M-V": 2.94, "PBE0-D3(BJ)": 2.95, "r²SCAN-D4": 3.12, "B2GP-PLYP-D3(BJ)": 3.42}, {"member": "e⁻ + Ti(NMe2)3(SMe) → Ti(NMe2)2(SMe)⁻ + NMe2 (X = SMe, methanethiolato)", "ωB97M-V": 2.69, "PBE0-D3(BJ)": 2.73, "r²SCAN-D4": 2.89, "B2GP-PLYP-D3(BJ)": 3.29}, {"member": "e⁻ + Ti(NMe2)3(O2CH) → Ti(NMe2)2(O2CH)⁻ + NMe2 (X = O2CH, formato)", "note": "The singlet of Ti(NMe2)2(O2CH)⁻ lies too close to its triplet to be sure of its spin.", "ωB97M-V": 2.56, "PBE0-D3(BJ)": 2.65, "r²SCAN-D4": 2.92, "B2GP-PLYP-D3(BJ)": 3.18}], "agreement": {"margin": 0.05, "all methods": {"on_each_member's_sign": {"agree": 9, "disagree": 0}, "on_each_pair's_order": {"agree": 27, "disagree": 2, "too_close_to_tell": 7}}, "PBE0-D3(BJ) against ωB97M-V": {"on_each_member's_sign": {"agree": 9, "disagree": 0}, "on_each_pair's_order": {"agree": 29, "disagree": 0, "too_close_to_tell": 7}, "mean_difference": 0.02, "mean_absolute_difference_as_percent_of_the_mean_size": 1.6, "mean_absolute_difference_in_changes_between_members_as_percent_of_their_mean_size": 16.0}, "r²SCAN-D4 against ωB97M-V": {"on_each_member's_sign": {"agree": 9, "disagree": 0}, "on_each_pair's_order": {"agree": 27, "disagree": 0, "too_close_to_tell": 9}, "mean_difference": 0.189, "mean_absolute_difference_as_percent_of_the_mean_size": 6.7, "mean_absolute_difference_in_changes_between_members_as_percent_of_their_mean_size": 31.3}, "B2GP-PLYP-D3(BJ) against ωB97M-V": {"on_each_member's_sign": {"agree": 9, "disagree": 0}, "on_each_pair's_order": {"agree": 29, "disagree": 0, "too_close_to_tell": 7}, "mean_difference": 0.549, "mean_absolute_difference_as_percent_of_the_mean_size": 19.5, "mean_absolute_difference_in_changes_between_members_as_percent_of_their_mean_size": 27.9}}}]}